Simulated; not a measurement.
{"formula": "BaPt2Ga", "space_group": "Pmmn", "property": "optical response and colour of a metal", "method": {"name": "r²SCAN", "program": "dft", "known_error": "In our tests on 21 metals, its reflectance near 633 nm missed the measured one by 4 percentage points in the median, but by 19 to 28 in copper, TiN and AuAl₂, and in an earlier test by 38 in VN."}, "notes": ["The spectrum is that of independent particles, without local fields or spin–orbit coupling. The free electrons' damping isn't calculated, but taken as 0.1 eV. The transitions between bands are smeared by 0.1 eV, and their lifetimes, which would smooth peaks and dips, are left out.", "A reflectance is a flat surface's at normal incidence, and the colour is that of its mirror reflection in daylight. They and ε are means over polarisations. The film is free-standing and has that mean ε, and the sunlight is AM1.5G. The sphere is far smaller than the wavelength, and a value for a range is a mean over photon energy. The dip is the lowest clear local minimum from 390 to 750 nm, and its place is only rough.", "The lowest plasmon is taken as the first energy at which ε₁ rises through zero with an ε₂ under 2, or under 5 if that zero is sharp. The strongest peak of energy loss can lie far higher. Over 8 eV ε₁ often grazes zero, so the plasmon can be many eV wide, and another zero could have counted. Its energy hasn't been tested against measurement."], "structure": {"origin_choice": 2, "cell": {"a": 4.363, "b": 7.029, "c": 6.196}, "sites": [["Ba", "2a", 0.25, 0.25, 0.134], ["Pt", "4e", 0.25, 0.0568, 0.6232], ["Ga", "2b", 0.25, 0.75, 0.3848]], "relaxed_in": "r²SCAN", "starting_structure": "a calculated one from the Alexandria database"}, "values": {"unscreened_plasma_energy_of_free_electrons_eV": 4.2, "least_unscreened_plasma_energy_over_polarisations_eV": 1.46, "polarisation_of_plasmon_and_onset": "along a", "lowest_plasmon_eV": 22.99, "interband_onset_eV": null, "reflectance_percent": {"450 nm": 47, "550 nm": 55, "633 nm": 60, "650 nm": 59}, "permittivity_at_633_nm": {"ε1": -5.0, "ε2": 17}, "dip_in_reflectance": {"wavelength_nm": 390, "reflectance_percent": 40}, "interband_ε2": {"0.5 eV": 37, "0.75 eV": 17, "1 eV": 17, "1.25 eV": 20, "1.5 eV": 19, "2 eV": 15, "3 eV": 8.5, "5 eV": 5.1}, "plasmonic_quality_−ε1/ε2_at_633_nm": 0.3, "colour_CIELAB": {"L*": 79, "a*": 2, "b*": 9, "C*": 9}, "sunlight_absorbed_by_an_opaque_piece_percent": 45, "daylight_through_a_10_nm_film_percent": 35, "width_of_hyperbolic_range_eV": 0.24, "absorption_of_a_small_sphere_in_water_um2_per_um3": {"400 to 700 nm": 20, "700 to 1350 nm": 4.7}, "mean_interband_ε2_from_800_to_2500_nm": 20}, "ground_state": {"method": "r²SCAN", "program": "dft", "energy_above_hull_meV_per_atom": 39, "magnetic_order": "none"}, "notes_on_the_results": {"notes": ["The free electrons' plasma energy is 4.20 eV (5.3 along a, 4.8 along b and 1.5 along c). The plasmon is given for light polarised along a, where the crystal conducts best. That polarisation's ε₁ first rises through zero at 0.97 eV, but with an ε₂ of 23 that is too damped to count as a plasmon. The lowest zero that is sharp, or has little loss, is the plasmon at 22.99 eV.", "Up to 8 eV, the mean ε₂ of the transitions between bands has a local peak of 21 at 1.6 eV. For light polarised along a, the ε₂ of the transitions between bands is already over 1 at 0.3 eV, the lowest energy that is looked at, so no onset is given. A clear window, in which it stays under 1 just above the plasmon, is looked for only where the plasmon lies under 5 eV.", "At 633 nm, by axis, ε is −14 + 17i along a, −13 + 20i along b and 11 + 13i along c. Depending on the polarisation, it reflects 70% along a, 68% along b and 41% along c, a contrast of 29 points.", "The absorption of a small sphere of it in water has no strong, clear peak between 0.5 and 5 eV, but rises to 83 μm² per μm³ by 5 eV. The sphere's plasmon needs ε₁ near −3.5 and a small ε₂.", "From 0.65 eV to 0.89 eV the crystal is hyperbolic: ε₁ is negative for one polarisation and positive for another, and in both larger in size than ε₂. The loss matters least at 0.77 eV, where ε is −27 + 16i along a, −44 + 39i along b and 9.2 + 5.4i along c. Its lower end is set by the positive ε₁, and just beyond it ε is 6.5 + 6.7i along c. Its upper end is set by the negative ε₁, and just beyond it ε is −27 + 28i along b."]}, "run_times": {"this_property": ["r²SCAN single point with independent-particle optics (8 atoms, 320 k-points, 160-point k-mesh for the optics, 144 bands, k·p interpolation between the k-points): 2.1 min on 4 vCPUs (Intel Xeon)."]}}